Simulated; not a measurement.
{"formula": "Cu2HgSnTe2Se2", "space_group": "C2", "property": "surface energy and work function", "of": {"face": "(1 1 0)", "terminations": ["half a plane of Hg, with Te at 0.64 Å beneath it as cut", "half a plane of Hg, with Se at 0.57 Å beneath it as cut"]}, "method": {"name": "r²SCAN+rVV10 on a slab", "program": "dft", "known_error": "In our r²SCAN tests, work functions were 0.2 eV too low on average and up to 0.7 (37 faces of 16 crystals), and five elements' mean surface energies within 21% of measurement; compounds' are untested."}, "notes": ["The surface stress is rough: in our test on one face of a metal, it went from 0.8 to 1.9 N/m with the mesh and the thickness.", "The cut leaves half of one plane on each side, and a face that ends in a whole plane can have very different values.", "The cut breaks 2.5 Cu–Se (2.40 Å), 2.5 Cu–Te (2.57 Å), 2.5 Hg–Se (2.70 Å) and 2.5 Hg–Te (2.80 Å) bonds per nm², for the two new faces together.", "The slab's two sides differ, so its energy and stress are their means, and any pair of numbers is in the order of the terminations.", "The slab is bare and stoichiometric. A learned potential (PET-OMat) chose its cut and starting positions, from which r²SCAN+rVV10 relaxed it, with its middle held. A reconstruction may have been missed, and no other thickness was tried.", "The values leave out spin–orbit coupling.", "The remaining notes are on the crystal's structure and ground state.", "r²SCAN+rVV10 puts Cu's and Ag's filled d levels too high, so such a compound's gap is typically 0.6 to 1.1 eV too narrow, and can close."], "caution": "Some of these results are doubtful; see the notes after them.", "structure": {"cell": {"a": 13.254, "b": 6.028, "c": 6.018, "beta": 116.4}, "sites": [["Cu", "4c", 0.2499, 0, 0.2766], ["Hg", "2a", 0, 0.4976, 0], ["Sn", "2b", 0, 0.0284, 0.5], ["Te", "4c", 0.1451, 0.7609, 0.8873], ["Se", "4c", 0.14, 0.2514, 0.3918]], "relaxed_in": "r²SCAN+rVV10", "starting_structure": "a calculated one from the Open Quantum Materials Database", "slab": {"atoms": 48, "thickness_A": 16.1, "surface_cell": {"a": 7.28, "b": 11.27, "gamma": 102.3}}}, "values": {"mean_surface_energy_J_per_m2": 0.49, "work_function_eV": null, "mean_tensile_surface_stress_averaged_over_directions_N_per_m": 0.0, "outer_atoms_move_out_from_slab_middle_A": [{"Hg": -1.06}, {"Hg": -1.12}]}, "ground_state": {"method": "r²SCAN+rVV10", "program": "dft", "energy_above_hull_meV_per_atom": 23, "magnetic_order": "none"}, "notes_on_the_results": {"notes": ["The crystal has next to no gap, but the slab has one of 0.21 eV, and its Fermi level is taken at the middle of that. So its levels are unreliable, and aren't given as values.", "Relaxing moves Hg atoms by up to 1.2 Å, so the values are of a face that has rearranged, and may no longer end as it was cut.", "Another cut of this face gives 0.57 J/m², as the mean of its two sides."]}, "run_times": {"this_property": ["The learned potential PET-OMat, first guess at the structure, which DFT may not use (8 atoms): 9 s on 4 vCPUs (Intel Xeon).", "The learned potential PET-OMat, screening and relaxations of candidate slabs, 3 runs (at most 112 atoms): from 40 s (1 face) to 3.1 min (15 faces) on 16 vCPUs, summing to 5.2 min.", "r²SCAN+rVV10 relaxation in a fixed cell, 5 runs (cell with vacuum): from 1.9 min (24 atoms, 36 k-points, 7 steps) to 4.4 min (48 atoms, 18 k-points, 7 steps) on 16 vCPUs (AMD EPYC), summing to 15 min.", "r²SCAN+rVV10 single point, 10 runs: from 51 s (8 atoms, 891 k-points) to 3.7 min (48 atoms, 45 k-points, cell with vacuum) on 16 vCPUs (AMD EPYC), summing to 22 min.", "r²SCAN+rVV10 single point with band energies, 3 runs (cell with vacuum): from 96 s (24 atoms, 81 k-points, bands at 16 k-points) to 4.2 min (48 atoms, 40 k-points, bands at 17 k-points) on 16 vCPUs (AMD EPYC), summing to 9.7 min.", "Together these used 14 vCPU-hours.", "These runs were for 5 cuts of its faces together."]}}